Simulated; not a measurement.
{"material": "amorphous Si₈₉Zr₁₁ oxynitride with 45% N", "family": "silicate glasses and oxynitrides", "design": {"base": "Si", "second": "Zr", "second_percent": 11, "third": null, "third_percent": 0, "fourth": null, "fourth_percent": 0, "nitrogen": 45}, "nominal_atomic_percent": {"N": 27.91, "O": 34.11, "Si": 33.81, "Zr": 4.18}, "method": "One cell of this glass, which learned potentials quenched from the melt and DFT then relaxed. One cell's values scatter about the glass's. Springs kept the hot anions from pairing. So fast a quench leaves more disorder than a real glass has, and the composition may really crystallise or unmix. VASP then calculated the cells in r²SCAN+rVV10 at one k-point, without spin. A cell counts as relaxed if no force is over 0.15 eV/Å. A learned potential proposes how the ions follow a strain or a field, and directions in which it slides are pinned. That can leave one cell's modulus a fifth too high. The moduli are Voigt's averages, an upper bound. Neighbours are counted within 1.32 times the cation's usual distance to its three nearest anions, and their means are over the cations. The mean bond length averages each kind of bond's median. The formation energy is from the elements' crystals and molecules, whose runs had their own cutoff and k-meshes, with no correction. The electrons' responses are plain r²SCAN's. The spectrum is of independent electrons on a finer mesh, with the empty bands raised by HSE06's shift. Tauc's line is fitted where α is 30,000 to 200,000 per cm, and no gap is given where it ends well below the cells' lowest transitions. The index is at 633 nm, from ε∞ in a finite field, with that spectrum's dispersion.", "check_against_measurements": {"summary": "Against measurements on dense films and bulk glasses of oxides and oxynitrides, this method's mean error, and its root-mean-square error in a change, were: density 1% low and 5% (45 cases); Young's modulus 18% low and 21% (29 cases); index 1% high and 3% (34 cases); dielectric constant κ 3% low and 37% (76 cases); Tauc gap 13% low and 23% (31 cases, and 1 with no value). Over amorphous materials of all sorts, they were 1% high and 2% for 50 bond lengths, and 1% high and 13% for 53 coordination numbers. No formation energy or thermal conductivity was compared.", "properties": {"density": {"bar": "met", "least_change_taken_as_resolved": "12%"}, "Young's modulus": {"bar": "missed, with an error in a change of 21% (23% among films), against a bar of 11% and 64% for predicting no change", "least_change_taken_as_resolved": "26%"}, "refractive index": {"bar": "missed, with an error in a change of 4.1% among films, against a bar of 3.5% and 19% for predicting no change", "least_change_taken_as_resolved": "7%"}, "dielectric constant κ": {"bar": "missed, with an error in a change of 37% (45% among films), against a bar of 15% and 90% for predicting no change", "least_change_taken_as_resolved": "57%"}, "Tauc gap": {"bar": "missed, with an error in a change of 23%, against a bar of 9% and 39% for predicting no change", "least_change_taken_as_resolved": "26%"}, "mean bond length": {"bar": "missed, with an error in a change of 2.7% among films, against a bar of 2% and 22% for predicting no change", "least_change_taken_as_resolved": "4%"}, "mean coordination number": {"bar": "missed, with an error in a change of 13% (15% among films), against a bar of 10% and 69% for predicting no change", "least_change_taken_as_resolved": "17%"}}}, "atoms_in_the_cell": {"N": 28, "O": 34, "Si": 34, "Zr": 4}, "density_g_per_cm3": 3.093, "youngs_modulus_gpa": 146.283, "mean_coordination": 4.263, "mean_bond_length_angstrom": 1.756, "formation_energy_ev_per_atom": -2.066, "static_dielectric_constant": 8.109, "refractive_index": 1.855, "tauc_gap_ev": 3.765, "bulk_modulus_gpa": 103.701, "shear_modulus_gpa": 57.824, "electronic_dielectric_constant": 3.35, "hse06_gap_between_levels_at_gamma_ev": 4.153, "failures": [], "structure_from_the_learned_potential": {"cubic_cell_side_angstrom": 10.678, "positions_angstrom": {"N": [[0.487, 6.509, 8.648], [4.731, 7.941, 8.641], [1.075, 3.943, 9.022], [4.816, 9.822, 4.607], [4.511, 1.627, 3.235], [10.02, 7.587, 0.636], [4.987, 4.366, 6.633], [7.409, 3.28, 7.144], [3.156, 5.759, 7.868], [4.525, 3.6, 0.968], [10.083, 2.147, 7.375], [0.299, 7.76, 6.185], [6.695, 3.045, 10.162], [4.646, 2.561, 8.634], [6.241, 10.661, 10.569], [2.087, 1.756, 7.207], [9.052, 9.721, 5.621], [3.121, 3.522, 4.909], [4.94, 1.628, 6.295], [10.587, 8.842, 3.321], [9.696, 3.992, 1.394], [4.768, 9.75, 2.156], [1.468, 4.646, 6.483], [7.987, 1.121, 8.729], [4.083, 6.189, 5.273], [1.168, 5.464, 1.039], [7.531, 8.784, 8.63], [0.613, 4.3, 3.749]], "O": [[5.179, 5.148, 9.472], [9.053, 3.64, 9.487], [0.842, 1.947, 4.645], [3.277, 6.627, 10.501], [8.359, 3.237, 4.502], [3.813, 1.131, 0.724], [3.04, 0.81, 4.966], [5.175, 4.686, 3.381], [8.138, 5.513, 0.069], [10.299, 6.303, 3.157], [8.764, 9.899, 10.624], [10.411, 9.114, 8.835], [0.958, 10.202, 5.713], [3.848, 10.573, 8.07], [2.004, 8.061, 1.652], [7.06, 0.671, 5.169], [2.133, 8.673, 8.231], [7.208, 3.716, 1.942], [3.252, 6.123, 2.55], [0.541, 9.997, 0.821], [8.127, 7.102, 2.361], [8.352, 1.882, 0.723], [3.617, 9.537, 10.397], [6.078, 9.722, 6.923], [2.263, 2.695, 2.407], [6.963, 5.288, 5.183], [9.281, 5.0, 6.234], [5.48, 7.384, 3.415], [8.971, 0.672, 3.32], [7.273, 9.351, 3.493], [2.262, 10.325, 2.937], [6.34, 7.012, 6.822], [6.8, 8.019, 0.377], [5.963, 5.87, 1.278]], "Si": [[8.157, 10.431, 4.358], [5.651, 5.798, 5.992], [7.22, 1.399, 10.251], [5.118, 3.587, 9.984], [5.723, 4.409, 1.906], [3.838, 10.623, 3.398], [5.699, 8.979, 3.357], [9.702, 7.595, 2.328], [10.185, 9.088, 10.6], [0.846, 2.893, 7.711], [10.572, 9.08, 5.128], [7.289, 9.301, 10.232], [0.153, 4.931, 2.274], [3.706, 1.454, 7.729], [3.75, 2.328, 1.822], [0.697, 7.991, 7.875], [1.58, 0.981, 5.705], [6.143, 8.302, 7.756], [1.75, 3.133, 3.917], [4.119, 6.344, 9.127], [4.068, 2.163, 4.801], [7.978, 4.166, 5.754], [5.681, 0.048, 5.744], [3.318, 4.863, 6.21], [5.716, 3.019, 7.268], [2.436, 6.567, 1.215], [1.206, 9.345, 2.195], [7.352, 6.636, 1.007], [8.148, 3.709, 0.32], [8.686, 2.613, 8.181], [4.661, 10.408, 0.612], [1.573, 5.3, 8.113], [3.537, 9.166, 8.838], [4.433, 6.148, 3.623]], "Zr": [[0.121, 5.714, 5.315], [8.853, 2.559, 2.765], [10.402, 5.305, 10.201], [8.793, 10.173, 7.73]]}}, "structure_relaxed_by_dft": {"cubic_cell_side_angstrom": 10.659, "positions_angstrom": {"N": [[0.47, 6.519, 8.639], [4.714, 7.931, 8.587], [1.066, 3.961, 9.014], [4.829, 9.799, 4.619], [4.497, 1.625, 3.233], [9.975, 7.591, 0.639], [4.977, 4.366, 6.633], [7.402, 3.28, 7.135], [3.142, 5.757, 7.845], [4.506, 3.591, 0.968], [10.086, 2.219, 7.315], [0.282, 7.751, 6.172], [6.681, 3.027, 10.145], [4.635, 2.55, 8.624], [6.218, 10.64, 10.555], [2.092, 1.757, 7.202], [9.031, 9.711, 5.588], [3.103, 3.504, 4.92], [4.954, 1.628, 6.287], [10.566, 8.838, 3.308], [9.684, 3.992, 1.384], [4.749, 9.726, 2.166], [1.449, 4.596, 6.501], [8.004, 1.104, 8.711], [4.065, 6.175, 5.259], [1.174, 5.456, 1.031], [7.512, 8.695, 8.671], [0.581, 4.268, 3.748]], "O": [[5.17, 5.142, 9.455], [9.033, 3.624, 9.47], [0.847, 1.914, 4.636], [3.266, 6.643, 10.465], [8.382, 3.213, 4.514], [3.782, 1.119, 0.733], [3.051, 0.792, 4.98], [5.131, 4.651, 3.387], [8.106, 5.488, 0.084], [10.323, 6.303, 3.146], [8.722, 9.89, 10.644], [10.341, 9.112, 8.811], [0.968, 10.167, 5.714], [3.887, 10.531, 7.995], [1.993, 8.063, 1.632], [7.052, 0.704, 5.105], [2.104, 8.675, 8.219], [7.189, 3.689, 1.96], [3.246, 6.129, 2.534], [0.538, 9.999, 0.799], [8.126, 7.044, 2.399], [8.359, 1.884, 0.722], [3.6, 9.531, 10.356], [6.238, 9.726, 6.902], [2.248, 2.686, 2.403], [6.944, 5.256, 5.152], [9.267, 5.032, 6.217], [5.49, 7.358, 3.43], [8.97, 0.665, 3.268], [7.272, 9.332, 3.461], [2.254, 10.313, 2.94], [6.348, 7.014, 6.769], [6.768, 8.008, 0.449], [5.945, 5.843, 1.304]], "Si": [[8.152, 10.422, 4.316], [5.641, 5.787, 5.964], [7.223, 1.385, 10.235], [5.106, 3.577, 9.972], [5.703, 4.381, 1.92], [3.824, 10.597, 3.416], [5.694, 8.954, 3.352], [9.684, 7.589, 2.327], [10.146, 9.089, 10.577], [0.869, 2.961, 7.646], [10.551, 9.072, 5.111], [7.259, 9.269, 10.255], [0.165, 4.917, 2.265], [3.707, 1.445, 7.71], [3.736, 2.32, 1.823], [0.665, 7.996, 7.865], [1.582, 0.968, 5.717], [6.151, 8.275, 7.745], [1.734, 3.114, 3.917], [4.111, 6.339, 9.102], [4.068, 2.158, 4.801], [7.978, 4.157, 5.746], [5.705, 0.058, 5.734], [3.307, 4.846, 6.209], [5.714, 3.025, 7.267], [2.427, 6.57, 1.2], [1.197, 9.347, 2.181], [7.335, 6.612, 1.041], [8.129, 3.694, 0.322], [8.692, 2.602, 8.147], [4.638, 10.383, 0.618], [1.559, 5.32, 8.114], [3.524, 9.153, 8.798], [4.42, 6.137, 3.61]], "Zr": [[0.132, 5.722, 5.302], [8.86, 2.564, 2.756], [10.378, 5.27, 10.176], [8.676, 10.11, 7.684]]}}, "run_times": ["melt and quench on the learned potential PET-MAD-S 1.6 (with VASP's single points, to correct its pressure), 6 runs (100 atoms): 5,027 to 7,615 s each on 4 vCPUs (AMD EPYC).", "r²SCAN+rVV10 relaxation in VASP, 6 runs (100 atoms): 261 to 478 s each on 16 vCPUs (AMD EPYC, Intel Xeon).", "r²SCAN response to a field in VASP, 4 runs (100 atoms): 1,221 to 2,014 s each on 16 vCPUs (AMD EPYC).", "r²SCAN+rVV10 force constants in VASP, 4 runs (100 atoms): 396 to 745 s each on 16 vCPUs (AMD EPYC).", "r²SCAN+rVV10 elastic constants in VASP, 6 runs (100 atoms): 489 to 1,071 s each on 16 vCPUs (AMD EPYC, Intel Xeon).", "HSE06 levels in VASP, 4 runs (100 atoms): 92 to 197 s each on 16 vCPUs (AMD EPYC, Intel Xeon).", "r²SCAN optical spectrum in VASP, 4 runs (100 atoms): 380 to 681 s each on 16 vCPUs (AMD EPYC, Intel Xeon)."]}